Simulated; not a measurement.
{"formula": "LaZrO2N", "space_group": "Pnma", "property": "electronic permittivity and Born charges", "method": {"name": "HSE06 perturbation theory, with the ions held, on the structure from r²SCAN", "program": "dft", "known_error": "In our tests of HSE06 on 19 crystals without moments, the electronic permittivity was typically 2% from the measured one, and at worst 35% too low."}, "notes": ["The indices and the reflectance, at normal incidence, hold well below the gap and above the vibrations, and the polarisability is by Clausius and Mossotti's relation. A single permittivity is a mean over directions, and the single index and the reflectance follow from the mean electronic permittivity. The principal indices are listed lowest first, and the birefringence is their spread.", "Tensors have x along a and y in the plane of a and b, and a Born tensor is that of the atom at its site's listed position, with a row for each direction of the field.", "The structure's stability wasn't tested in HSE06.", "The remaining notes are on the crystal's structure and ground state.", "The gap in r²SCAN is typically 20 to 30% too narrow, by our tests."], "values": {"electronic_permittivity": 5.78, "refractive_index": 2.4, "principal_refractive_indices": [2.326, 2.368, 2.511], "birefringence": 0.185, "reflectance_below_the_gap": 0.17, "electronic_polarisability_Å3_per_formula_unit": 10.3, "electronic_permittivity_tensor": [[5.41, 0, 0], [0, 6.31, 0], [0, 0, 5.61]], "born_charges_e": [{"site": "La", "mean": 4.11, "tensor": [[4.18, 0, -0.26], [0, 3.7, 0], [-0.34, 0, 4.47]]}, {"site": "Zr", "mean": 5.89, "tensor": [[5.18, -0.18, 0.12], [-0.17, 7.12, 0.65], [-0.33, 0.46, 5.36]]}, {"site": "O", "mean": -3.0, "tensor": [[-3.17, 0.2, -0.99], [0.23, -2.6, -0.11], [-0.93, -0.19, -3.23]]}, {"site": "N", "mean": -4.0, "tensor": [[-3.01, 0, 0.33], [0, -5.61, 0], [0.08, 0, -3.36]]}]}, "structure": {"cell": {"a": 5.777, "b": 8.49, "c": 5.742}, "sites": [["La", "4c", 0.0314, 0.25, 0.4888], ["Zr", "4a", 0, 0, 0], ["O", "8d", 0.1828, 0.5325, 0.3174], ["N", "4c", 0.4743, 0.25, 0.4267]], "relaxed_in": "r²SCAN", "starting_structure": "a calculated one from the Materials Project"}, "ground_state": {"method": "r²SCAN", "program": "dft", "energy_above_hull_meV_per_atom": 19, "magnetic_order": "none"}, "run_times": {"this_property": ["HSE06 single point (20 atoms, 3×3×3 k-mesh): 13 s on 16 vCPUs (Intel Xeon).", "HSE06 DFPT permittivity and Born charges with their ground state (20 atoms, 3×3×3 k-mesh, further k-points of its own for the field's response): 1.9 min on 32 vCPUs (Intel Xeon).", "Together these used 64 vCPU-minutes."]}}